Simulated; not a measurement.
{"formula": "NbVO5", "space_group": "P4/nmm", "property": "surface energy and band edges", "of": {"face": "(1 0 1)", "termination": "O, with O at 0.73 Å and O at 1.46 Å beneath it as cut"}, "method": {"name": "r²SCAN on a slab, with HSE06 for the band edges that are marked so", "program": "dft", "known_error": "In our tests on ten faces, ionisation energies were on average 0.4 eV off in HSE06 and 0.8 in r²SCAN, and up to 1.1 and 1.7 too low (MgO), and seven faces' affinities 0.3 and 0.4 eV off on average, and up to 0.9 and 1.2; the surface energy is untested."}, "notes": ["The cut isn't flat, but goes round some atoms.", "The cut breaks 7.5 Nb–O (1.99 to 2.33 Å) bonds per nm², for the two new faces together.", "The slab is bare and stoichiometric. A learned potential (PET-OMat) chose its cut and starting positions, from which r²SCAN relaxed it, with its middle held. A reconstruction may have been missed.", "The remaining notes are on the crystal's structure and ground state.", "In our tests on thirteen oxides of pentavalent V, the gap in r²SCAN was from 13% narrower than the measured one to 30% wider, and more often wider."], "caution": "The crystal's structure or ground state is in some doubt; see the notes after the results.", "structure": {"origin_choice": 2, "cell": {"a": 6.763, "c": 4.1}, "sites": [["Nb", "2c", 0.25, 0.25, 0.3038], ["V", "2a", 0.75, 0.25, 0], ["O", "2c", 0.25, 0.25, 0.7348], ["O", "8i", 0.25, 0.5416, 0.2336]], "relaxed_in": "r²SCAN", "starting_structure": "a calculated one from the Materials Project", "slab": {"atoms": 70, "thickness_A": 17.5, "surface_cell": {"a": 6.76, "b": 7.91, "gamma": 90.0}}}, "values": {"surface_energy_J_per_m2": 0.62, "ionisation_energy_eV": 8.78, "electron_affinity_eV": 6.68, "ionisation_energy_hse06_eV": 9.5, "electron_affinity_hse06_eV": 6.42, "gap_at_face_eV": 2.1, "tensile_surface_stress_averaged_over_directions_N_per_m": 1.2, "outer_atoms_move_out_from_slab_middle_A": {"O": 0.27}}, "ground_state": {"method": "r²SCAN", "program": "dft", "energy_above_hull_meV_per_atom": 8, "magnetic_order": "none"}, "notes_on_the_results": {"notes": ["The remaining notes are on the crystal's structure and ground state.", "The crystal lies 8 meV per atom above another structure of this formula, one from the Materials Project in space group P2_1/c."]}, "run_times": {"this_property": ["The learned potential PET-OMat, first guess at the structure, which DFT may not use (14 atoms): 13 s on 4 vCPUs (Intel Xeon).", "The learned potential PET-OMat, screening and relaxations of candidate slabs, 3 runs (at most 128 atoms): from 2.5 min (1 face) to 8.2 min (13 faces) on 16 vCPUs, summing to 14 min.", "r²SCAN relaxation in a fixed cell, 2 runs (cell with vacuum): 16 s (42 atoms, 9 k-points, 6 steps) and 62 s (84 atoms, 6 k-points, 7 steps) on 16 vCPUs (Intel Xeon).", "r²SCAN single point, 3 runs: from 5 s (14 atoms, 54 k-points) to 20 s (42 atoms, 9 k-points, cell with vacuum) on 4 vCPUs, summing to 41 s.", "r²SCAN single point (84 atoms, 6 k-points, cell with vacuum): 33 s on 16 vCPUs (AMD EPYC).", "r²SCAN relaxation in a fixed cell, 4 runs (cell with vacuum, 6 steps): from 13 s (70 atoms, 9 k-points) to 69 s (126 atoms, 6 k-points) on 16 vCPUs (AMD EPYC), summing to 2.2 min.", "r²SCAN single point, 5 runs (cell with vacuum): from 11 s (70 atoms, 9 k-points) to 50 s (126 atoms, 6 k-points) on 16 vCPUs (AMD EPYC), summing to 1.9 min.", "r²SCAN single point, 3 runs: from 7 s (14 atoms, 63 k-points) to 23 s (42 atoms, 4 k-points, cell with vacuum) on 4 vCPUs (AMD EPYC), summing to 45 s.", "r²SCAN single point with band energies, 3 runs (cell with vacuum): from 15 s (70 atoms, 9 k-points, bands at 10 k-points) to 1.7 min (126 atoms, 6 k-points, bands at 14 k-points) on 16 vCPUs (AMD EPYC), summing to 2.8 min.", "r²SCAN single point with band energies, 2 runs (14 atoms, bands at 1 k-point): 7 s (54 k-points) and 7 s (45 k-points) on 4 vCPUs (AMD EPYC).", "HSE06 single point with band energies (14 atoms, 54 k-points, bands at 4 k-points): 14 s on 16 vCPUs (AMD EPYC).", "HSE06 single point, 3 runs (cell with vacuum): from 34 s (42 atoms, 4 k-points) to 76 s (84 atoms, 2 k-points) on 16 vCPUs (AMD EPYC), summing to 2.5 min.", "Together these used 6.9 vCPU-hours.", "These runs were for 3 cuts of its faces together."]}}